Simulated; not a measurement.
{"formula": "CuAg4S2", "space_group": "R-3m", "property": "plasma frequency and Fermi velocity", "method": {"name": "r²SCAN", "program": "The DFT code and BoltzTraP2 26.3.1", "known_error": "In our tests on 28 metals, its plasma frequencies missed the measured ones by 13% in the median and were mostly too high, most of all in the magnets Fe and FeSn, at 1.7 and 2.6 times the measured."}, "notes": ["BoltzTraP2 interpolated the bands from 169 irreducible k-points. The sums over the Fermi surface are at 300 K, without spin–orbit coupling. The plasma frequency is Drude's, unscreened. All electrons are taken to have one mean free path λ, which isn't calculated. Correlations that make electrons heavier are left out."], "structure": {"cell": {"a": 4.518, "c": 21.7}, "sites": [["Cu", "3a", 0, 0, 0], ["Ag", "6c", 0, 0, 0.2357], ["Ag", "6c", 0, 0, 0.3677], ["S", "6c", 0, 0, 0.1038]], "relaxed_in": "r²SCAN", "starting_structure": "a calculated one from the Alexandria database"}, "values": {"plasma_frequency_eV": 3.47, "rms_fermi_velocity_1e5_m_per_s": 4.8, "resistivity_times_mean_free_path_1e-16_ohm_m2": 20.8, "lowest_plasma_frequency_eV": 3.27, "highest_plasma_frequency_eV": 3.83, "resistivity_times_mean_free_path_along_best_axis_1e-16_ohm_m2": 17.0, "resistivity_times_mean_free_path_along_worst_axis_1e-16_ohm_m2": 23.5}, "ground_state": {"method": "r²SCAN", "program": "dft", "energy_above_hull_meV_per_atom": 96, "magnetic_order": "none"}, "notes_on_the_results": {"notes": ["The plasma frequency is 3.27 eV in the ab plane and 3.83 along c, with a root mean square of 3.47. On their own k-mesh, these sums have 0.37 states per eV and atom at the Fermi level.", "The resistivity times λ is 23.5 × 10⁻¹⁶ Ω m² in the ab plane and 17.0 along c, with a harmonic mean of 20.8."]}, "run_times": {"this_property": ["r²SCAN single point with band energies, 2 runs (7 atoms, 392 k-points): 14 s (bands at 80 k-points) and 26 s (bands at 169 k-points) on 4 vCPUs (Intel Xeon).", "r²SCAN single point with band energies (7 atoms, 392 k-points, bands at 320 k-points): 13 s on 16 vCPUs (Intel Xeon).", "BoltzTraP2, band interpolation and Boltzmann transport, 2 runs (7 atoms, 2 bands): 4 s (80 irreducible k-points) and 4 s (169 irreducible k-points) on 4 vCPUs (AMD EPYC).", "Together these used 6.7 vCPU-minutes."]}}